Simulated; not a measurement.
{"formula": "Na3Tm2ScSe6", "space_group": "C2/m", "property": "refractive index and optical absorption", "method": {"name": "r²SCAN by independent particles, moved to HSE06's gap, without excitons, local fields, phonons or spin–orbit coupling", "program": "our DFT code", "known_error": "We have no test with 4f electrons held in the core, and in our tests on 54 other crystals with direct gaps over 1.2 eV, it missed the refractive index measured below the gap by 3% on average."}, "notes": ["The 4f electrons of Tm are held in the core, so every transition from or to them is missing, and the real crystal can absorb light below these onsets.", "The onsets share the error of HSE06's gap. In our tests on six semiconductors with 4f electrons in the core, HSE06's gap was narrower than the measured one, mostly an edge of absorption, by 0.35 eV on average and by up to 0.6.", "Coordinates of k are in the reciprocal axes of the conventional cell.", "The remaining notes are on the crystal's structure and ground state.", "Tm is calculated as trivalent, with its 4f electrons held in the core, so their moment and levels are left out. Its PAW file is pslibrary's, regenerated with an added f projector that was set by agreement with VASP.", "Tm's empty 4f level may really lie below the conduction band, and narrow the gap.", "The gap in r²SCAN is usually too narrow, unless a real 4f level lies inside it."], "caution": "Some of these results are doubtful; see the notes after them.", "values": {"refractive_index_at_long_wavelengths": 2.38, "electronic_permittivity": 5.65, "refractive_index_at_589_nm": 2.54, "refractive_index_at_589_nm_by_polarisation": {"perpendicular to the ab plane": 2.4, "along b": 2.61, "along a": 2.61}, "birefringence_at_long_wavelengths": 0.149, "birefringence_at_589_nm": 0.21, "abbe_number": null, "onset_of_direct_absorption_at_1_per_μm_eV": 3.29, "onset_above_band_gap_eV": 0.77, "onset_of_direct_absorption_at_10_per_μm_eV": 3.4, "direct_absorption_at_589_nm_per_μm": 0, "efficiency_of_an_ideal_solar_cell_0.5_μm_thick_by_direct_absorption_percent": 1.8}, "structure": {"cell": {"a": 6.968, "b": 12.071, "c": 7.282, "beta": 108.61}, "sites": [["Na", "2a", 0, 0, 0], ["Na", "4g", 0, 0.3322, 0], ["Tm", "4h", 0, 0.1665, 0.5], ["Sc", "2d", 0, 0.5, 0.5], ["Se", "4i", 0.25, 0, 0.7247], ["Se", "8j", 0.2376, 0.3374, 0.7251]], "relaxed_in": "r²SCAN", "starting_structure": "a calculated one from the Alexandria database"}, "ground_state": {"method": "r²SCAN", "program": "our DFT code", "energy_above_hull_meV_per_atom": 3, "magnetic_order_without_4f_moments": "none"}, "notes_on_the_results": {"notes": ["Every transition is moved up by 0.56 eV, which makes the least direct gap 3.11 eV, as in HSE06. The band gap in HSE06 is 2.53 eV, and without phonons nothing is absorbed between the two.", "The transition across r²SCAN's least direct gap, at a point near k = (0, 0.76, 0.01), is weak: its Kane energy 2|p|²/m is 0.01 eV, as a mean over polarisations. The first transition at that point whose mean Kane energy is 1 eV or more lies 0.82 eV higher.", "The polarisations' onsets lie close together: their spread, from where one reaches 1 per μm to where all do, is 0.07 eV.", "Up to 10 eV, the mean ε₂, smoothed by 0.1 eV, has peaks of 8.9 at 3.8 eV, 6.6 at 5.0 eV and 7.2 at 7.0 eV.", "The mean index rises by 0.1519 from 656 to 486 nm, for an Abbe number of 10.2, which doesn't count, since with phonons the crystal would absorb some of that light across its indirect gap.", "Sunlight (AM1.5G) offers 5.9 mA/cm² above the band gap of 2.53 eV, of which a film 500 nm thick on a mirror, with no reflection at its front, absorbs 0.9 by direct transitions. With only the radiative loss of a perfect absorber with that gap, a film's efficiency would be 1.8%. With so indirect a gap a real film also absorbs with a phonon's help, as silicon does, and could be far more efficient."]}, "run_times": {"this_property": ["Our DFT code, HSE06 single point with band energies (12 atoms, 36 k-points, bands at 5 k-points): 1.8 min on 16 vCPUs (Intel Xeon).", "Our DFT code, r²SCAN single point with independent-particle optics (12 atoms, 4×4×4 k-mesh, 147 bands, k·p interpolation between the k-points): 46 s on 4 vCPUs (AMD EPYC).", "Our DFT code, r²SCAN single point with independent-particle optics (12 atoms, 4×4×4 k-mesh, 1 k-point for the optics, 40 empty bands): 15 s on 4 vCPUs (AMD EPYC).", "Together these used 33 vCPU-minutes."]}}